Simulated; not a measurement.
{"formula": "La2MgRh3Ge4", "space_group": "P-4m2", "property": "electric field gradients and quadrupole couplings", "method": {"name": "r²SCAN", "program": "dft", "known_error": "In our tests on 74 crystals, 83 quadrupole couplings of various elements lay typically 10% from the measured ones, and within 25% four times in five, though small ones can be far off."}, "notes": ["The gradients are for atoms at rest. Vzz is the tensor's principal value of largest size. A coupling is the size of eQVzz/h, for the isotope's tabulated quadrupole moment Q (Stone, IAEA, INDC(NDS)-0833, 2021). A site's number counts its element's sites in the structure's order."], "caution": "Some of these results are doubtful; see the notes after them.", "structure": {"cell": {"a": 4.314, "c": 10.446}, "sites": [["La", "2g", 0, 0.5, 0.2623], ["Mg", "1a", 0, 0, 0], ["Rh", "1b", 0.5, 0.5, 0], ["Rh", "2g", 0, 0.5, 0.6178], ["Ge", "1c", 0.5, 0.5, 0.5], ["Ge", "1d", 0, 0, 0.5], ["Ge", "2g", 0, 0.5, 0.8546]], "relaxed_in": "r²SCAN", "starting_structure": "a calculated one from the Alexandria database"}, "values": {"sites": {"La": {"Vzz_1e21_V_per_m2": 5.72, "asymmetry": 0.43, "Vzz_axis": "along c", "isotope": "139La", "quadrupole_coupling_size_MHz": 28.5, "highest_NQR_line_MHz": 5.99}, "Mg": {"Vzz_1e21_V_per_m2": 0.19, "asymmetry": 0.0, "isotope": "25Mg", "quadrupole_coupling_size_MHz": 0.91, "highest_NQR_line_MHz": 0.273}, "Rh1": {"Vzz_1e21_V_per_m2": -0.64, "asymmetry": 0.0}, "Rh2": {"Vzz_1e21_V_per_m2": -1.42, "asymmetry": 0.38}, "Ge1": {"Vzz_1e21_V_per_m2": -6.48, "asymmetry": 0.0, "isotope": "73Ge", "quadrupole_coupling_size_MHz": 30.7, "highest_NQR_line_MHz": 5.12}, "Ge2": {"Vzz_1e21_V_per_m2": -6.67, "asymmetry": 0.0, "isotope": "73Ge", "quadrupole_coupling_size_MHz": 31.6, "highest_NQR_line_MHz": 5.27}, "Ge3": {"Vzz_1e21_V_per_m2": -1.5, "asymmetry": 0.45, "isotope": "73Ge", "quadrupole_coupling_size_MHz": 7.1, "highest_NQR_line_MHz": 1.16}}}, "ground_state": {"method": "r²SCAN", "program": "dft", "energy_above_hull_meV_per_atom": 56, "magnetic_order": "none"}, "notes_on_the_results": {"notes": ["At Mg, Rh1, Rh2, Ge1, Ge2 and Ge3, a coarser mesh of k-points may change the gradient by up to a quarter, or by 0.04 × 10²¹ V/m² where it is small."]}, "run_times": {"this_property": ["r²SCAN single point with electric field gradients (10 atoms, 2,000 k-points): 29 s on 16 vCPUs (AMD EPYC).", "r²SCAN single point with electric field gradients (10 atoms, 968 k-points): 56 s on 4 vCPUs (AMD EPYC).", "Together these used 11 vCPU-minutes."]}}